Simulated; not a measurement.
{"formula": "Bi2TeO5", "space_group": "P2_1/c", "property": "orbital make-up of the electronic states", "method": {"name": "r²SCAN, with Löwdin's projections of the states", "program": "our DFT code", "known_error": "In our tests on 61 crystals, our DFT code and VASP agreed within 0.05 eV on a centre and 1 point on a share nine times in ten, but another choice of orbitals often changes a share by 10 to 60% of itself, and typically moves a centre by 0.1 eV, or by 0.3 for an early metal's d and 0.7 for a metal's p."}, "notes": ["Our DFT code projects the states on free atoms' orbitals, made orthogonal by Löwdin's method, and our own script averages over energy, so counts and shares are approximate.", "A shell's centre is the mean energy of the middle 80% of its filled states, over all its element's atoms, and its marks are the means around their 10% and 90% points. Its count includes its share of the bonds, so a formally empty shell has one too.", "What a shell has below the lowest energy that is counted, as in the 2s bands of N, O and F, is left out, so its count can be short.", "Energies are from the valence-band top, and states are counted down to −12 eV, or −17 for Bi 6s and Te 5s. A shell may have gaps between its marks, so its centre is a mean and needn't be a level. Weight in a distant band can pull a mark far out, and the centre too.", "The shares of the highest filled and the lowest empty state are means over any states that are degenerate with them. Those within 0.3 eV can differ, since a flatter band nearby can outweigh that state.", "The rest of the states lies in shells that aren't named, such as most elements' outer s, or in no orbital, as between the atoms.", "These states are calculated without spin–orbit coupling, which would split Bi 6p and Te 5p.", "The remaining notes are on the crystal's structure and ground state.", "With spin–orbit coupling a gap in r²SCAN is usually too narrow, so it needn't be nearer the real one than the gap without."], "caution": "The crystal's structure or ground state is in some doubt; see the notes after the results.", "values": {"filled_shells": {"Bi 6s": {"electrons_per_atom": 1.8, "centre_eV": -8.43, "lower_mark_eV": -10.8, "upper_mark_eV": -1.2}, "Bi 6p": {"electrons_per_atom": 1.4, "centre_eV": -3.84, "lower_mark_eV": -5.9, "upper_mark_eV": -1.4}, "Te 5s": {"electrons_per_atom": 1.3, "centre_eV": -8.48, "lower_mark_eV": -11.2, "upper_mark_eV": -0.6}, "Te 5p": {"electrons_per_atom": 1.9, "centre_eV": -4.59, "lower_mark_eV": -6.3, "upper_mark_eV": -1.1}, "O 2p": {"electrons_per_atom": 5.0, "centre_eV": -2.87, "lower_mark_eV": -6.4, "upper_mark_eV": -0.9}}, "shares_within_0.3_eV_of_the_valence_band_top_percent": {"O 2p": 70, "Te 5s": 9, "Te 5p": 8, "Bi 6s": 6, "Bi 6p": 4, "the rest": 3}, "shares_within_0.3_eV_of_the_conduction_band_bottom_percent": {"Bi 6p": 52, "O 2p": 17, "Te 5p": 14, "Te 5s": 2, "Bi 6s": 1, "the rest": 13}, "shares_of_the_highest_filled_state_percent": {"O 2p": 75, "Te 5s": 11, "Te 5p": 7, "Bi 6p": 3, "Bi 6s": 1, "the rest": 3}, "shares_of_the_lowest_empty_state_percent": {"Bi 6p": 54, "O 2p": 18, "Te 5p": 12, "Te 5s": 2, "the rest": 14}}, "structure": {"cell": {"a": 9.697, "b": 7.69, "c": 7.317, "beta": 100.2}, "sites": [["Bi", "4e", 0.0213, 0.0882, 0.2144], ["Bi", "4e", 0.3737, 0.1689, 0.0384], ["Te", "4e", 0.2736, 0.5936, 0.072], ["O", "4e", 0.1053, 0.6624, 0.8774], ["O", "4e", 0.1255, 0.0801, 0.9804], ["O", "4e", 0.2747, 0.1001, 0.3976], ["O", "4e", 0.3833, 0.0976, 0.7415], ["O", "4e", 0.4073, 0.7289, 0.9864]], "relaxed_in": "r²SCAN", "starting_structure": "a calculated one from the Alexandria database"}, "ground_state": {"method": "r²SCAN", "program": "our DFT code", "energy_above_hull_meV_per_atom": 111, "magnetic_order": "none"}, "notes_on_the_results": {"notes": ["The remaining notes are on the crystal's structure and ground state.", "The crystal lies 111 meV per atom above another structure of this formula, a measured one (COD 9013141) in space group Aem2.", "The ground state's band edges weren't searched for again with spin–orbit coupling, so its gap with that may be too wide.", "Without spin–orbit coupling, a wide gap in r²SCAN of an oxide of Bi is typically within about 10% of the measured edge of absorption."]}, "run_times": {"this_property": ["Our DFT code, r²SCAN single point with density of states (32 atoms, 48 k-points, 384-point k-mesh for the density of states): 1.9 min on 16 vCPUs (AMD EPYC)."]}}